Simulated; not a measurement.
{"formula": "Y2MgRu2", "space_group": "P4/mbm", "property": "optical response and colour of a metal", "method": {"name": "r²SCAN", "program": "dft", "known_error": "In our tests on 21 metals, its reflectance near 633 nm missed the measured one by 4 percentage points in the median, but by 19 to 28 in copper, TiN and AuAl₂, and in an earlier test by 38 in VN."}, "notes": ["The spectrum is that of independent particles, without local fields or spin–orbit coupling. The free electrons' damping isn't calculated, but taken as 0.1 eV. The transitions between bands are smeared by 0.1 eV, and their lifetimes, which would smooth peaks and dips, are left out.", "A reflectance is a flat surface's at normal incidence, and the colour is that of its mirror reflection in daylight. They and ε are means over polarisations. The film is free-standing and has that mean ε, and the sunlight is AM1.5G. The sphere is far smaller than the wavelength, and a value for a range is a mean over photon energy.", "These are the figures of the magnetic order that is given, and can change much with that order. The plasma energy and colour can be far off if the moments are false.", "The lowest plasmon is taken as the first energy at which ε₁ rises through zero with an ε₂ under 2, or under 5 if that zero is sharp. The strongest peak of energy loss can lie far higher. Over 8 eV ε₁ often grazes zero, so the plasmon can be many eV wide, and another zero could have counted. Its energy hasn't been tested against measurement."], "caution": "The crystal's structure or ground state is in some doubt; see the notes after the results.", "values": {"unscreened_plasma_energy_of_free_electrons_eV": 2.64, "least_unscreened_plasma_energy_over_polarisations_eV": 2.3, "polarisation_of_plasmon_and_onset": "across c", "lowest_plasmon_eV": 12.49, "interband_onset_eV": null, "reflectance_percent": {"450 nm": 57, "550 nm": 58, "633 nm": 58, "650 nm": 58}, "permittivity_at_633_nm": {"ε1": 2.4, "ε2": 28}, "interband_ε2": {"0.5 eV": 43, "0.75 eV": 43, "1 eV": 39, "1.25 eV": 31, "1.5 eV": 29, "2 eV": 27, "3 eV": 16, "5 eV": 5.6}, "colour_CIELAB": {"L*": 81, "a*": -1, "b*": 1, "C*": 1}, "sunlight_absorbed_by_an_opaque_piece_percent": 42, "daylight_through_a_10_nm_film_percent": 17, "width_of_hyperbolic_range_eV": 0.0, "absorption_of_a_small_sphere_in_water_um2_per_um3": {"400 to 700 nm": 12, "700 to 1350 nm": 4.1}, "mean_interband_ε2_from_800_to_2500_nm": 37}, "structure": {"cell": {"a": 7.103, "c": 4.18}, "sites": [["Y", "4g", 0.1751, 0.6751, 0], ["Mg", "2b", 0, 0, 0.5], ["Ru", "4h", 0.3747, 0.8747, 0.5]], "relaxed_in": "r²SCAN", "starting_structure": "a calculated one from the Alexandria database"}, "ground_state": {"method": "r²SCAN", "program": "dft", "energy_above_hull_meV_per_atom": 68, "magnetic_order": "ferromagnetic", "kind_of_order_is_decided_in_this_method": false}, "notes_on_the_results": {"notes": ["The free electrons' plasma energy is 2.64 eV (2.8 across c and 2.3 along c). The plasmon is given for light polarised across c, where the crystal conducts best. That polarisation's ε₁ first rises through zero at 0.45 eV, but with an ε₂ of 45 that is too damped to count as a plasmon. The lowest zero that is sharp, or has little loss, is the plasmon at 12.49 eV.", "For light polarised across c, the ε₂ of the transitions between bands is already over 1 at 0.3 eV, the lowest energy that is looked at, so no onset is given. A clear window, in which it stays under 1 just above the plasmon, is looked for only where the plasmon lies under 5 eV.", "At 633 nm, by axis, ε is 4.4 + 32i across c and −1.5 + 20i along c. Depending on the polarisation, it reflects 59% across c and 55% along c, a contrast of 4 points.", "The absorption of a small sphere of it in water has no strong, clear peak between 0.5 and 5 eV, but rises to 96 μm² per μm³ by 5 eV. The sphere's plasmon needs ε₁ near −3.5 and a small ε₂.", "From 2.08 eV to 2.90 eV, ε₁ is negative for one polarisation and positive for another, and that is the widest of several such stretches. But to count as hyperbolic it has to be larger in size than ε₂ in both, and no such range is 0.05 eV wide. Within that stretch it comes nearest at 2.21 eV, where ε is −2.6 + 28i across c and 1.8 + 20i along c.", "The remaining notes are on the crystal's structure and ground state.", "Another structure of this formula, one from Alexandria in space group Immm, lies 47 meV per atom below the crystal.", "The magnetic order is undecided, since the lowest states are too close to rank with confidence. DFT often gives a metal weak moments that the real one lacks, so this one's may not be real."]}, "run_times": {"this_property": ["r²SCAN single point with independent-particle optics (10 atoms, 400 k-points, 200-point k-mesh for the optics, 167 bands, k·p interpolation between the k-points, spin-polarised): 87 s on 4 vCPUs (AMD EPYC)."]}}